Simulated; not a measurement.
{"formula": "Fe2SeS3", "space_group": "Pm", "property": "Pockels effect", "method": {"name": "r²SCAN perturbation theory for χ⁽²⁾, the Raman tensors, the Born charges and the vibrations at Γ, in a clamped cell at 0 K and at low optical frequency", "program": "The DFT code, with our own scripts for combining those by Veithen, Gonze and Ghosez's formula", "known_error": "In our tests on three crystals whose gaps in r²SCAN are under 1.5 eV, CdSe's r was 0.9 times the measured one, GaAs's 1.4 times, and CuCl's had the wrong sign."}, "notes": ["r is in Voigt's notation, with x, y and z along a, b and c. Symmetry gives the entries that aren't listed, and all change sign in the inverted crystal.", "Each largest value is over all polarisations of the light and directions of the field. The field's sense, which isn't given, is the one that makes r positive, and its parts' signs follow that.", "A field E changes the refractive index n by −n³rE/2.", "The electrons' and the ions' parts are given for the six largest entries only."], "values": {"largest_r_pm_per_V": 0.82, "largest_n3r_pm_per_V": 58.0, "largest_n3r_over_the_permittivity_along_the_field_pm_per_V": 2.63, "of_the_largest_r": {"light_polarised": "at θ = 60° from z and φ = 23° from x", "field": "at θ = 59° from z and φ = 18° from x", "electrons_part_pm_per_V": 0.51, "ions_part_pm_per_V": 0.31, "clamped_permittivity_along_the_field": 21.8, "vibrations_that_give_most": [{"frequency_cm-1": 307, "part_pm_per_V": 0.41, "kinetic_energy": "78% on S and 14% on Fe"}, {"frequency_cm-1": 263, "part_pm_per_V": -0.25, "kinetic_energy": "39% on Se, 37% on Fe and 25% on S"}, {"frequency_cm-1": 222, "part_pm_per_V": -0.2, "kinetic_energy": "43% on Se, 37% on Fe and 21% on S"}]}, "of_the_largest_n3r": {"light_polarised": "at θ = 62° from z and φ = 0° from x", "field": "at θ = 57° from z and φ = 0° from x", "refractive_index": 4.149, "r_pm_per_V": 0.81, "electrons_part_pm_per_V": 0.51, "ions_part_pm_per_V": 0.31, "vibrations_that_give_most": [{"frequency_cm-1": 307, "part_pm_per_V": 0.44, "kinetic_energy": "78% on S and 14% on Fe"}, {"frequency_cm-1": 263, "part_pm_per_V": -0.26, "kinetic_energy": "39% on Se, 37% on Fe and 25% on S"}]}, "of_the_largest_n3r_over_the_permittivity": {"light_polarised": "at θ = 65° from z and φ = 19° from x", "field": "at θ = 58° from z and φ = 31° from x", "refractive_index": 4.117, "r_pm_per_V": 0.8, "electrons_part_pm_per_V": 0.5, "ions_part_pm_per_V": 0.3, "clamped_permittivity_along_the_field": 21.1, "vibrations_that_give_most": [{"frequency_cm-1": 307, "part_pm_per_V": 0.41, "kinetic_energy": "78% on S and 14% on Fe"}, {"frequency_cm-1": 263, "part_pm_per_V": -0.24, "kinetic_energy": "39% on Se, 37% on Fe and 25% on S"}]}, "r_pm_per_V": {"r21": -0.52, "r11": -0.52, "r31": -0.36, "r13": -0.35, "r62": -0.32, "r23": -0.28, "r51": -0.24, "r53": -0.19, "r42": -0.13, "r33": -0.09}, "electrons_parts_pm_per_V": {"r21": -0.23, "r11": -0.26, "r31": -0.21, "r13": -0.19, "r62": -0.19, "r23": -0.19}, "ions_parts_pm_per_V": {"r21": -0.3, "r11": -0.25, "r31": -0.15, "r13": -0.16, "r62": -0.14, "r23": -0.09}, "refractive_indices_for_light_polarised": {"along b": 3.799, "at θ = 14° from z and φ = 0° from x": 4.045, "at θ = 76° from z and φ = 180° from x": 4.239}}, "structure": {"cell": {"a": 4.528, "b": 3.431, "c": 5.496, "beta": 90.92}, "sites": [["Fe", "1a", 0, 0, 0], ["Fe", "1b", 0.4854, 0.5, 0.5123], ["Se", "1a", 0.7895, 0, 0.382], ["S", "1a", 0.2037, 0, 0.6358], ["S", "1b", 0.2919, 0.5, 0.1292], ["S", "1b", 0.7, 0.5, 0.8816]], "relaxed_in": "r²SCAN", "starting_structure": "a calculated one from the Open Quantum Materials Database"}, "ground_state": {"method": "r²SCAN", "program": "dft", "energy_above_hull_meV_per_atom": 31, "magnetic_order": "none"}, "notes_on_the_results": {"notes": ["The electrons' response keeps r²SCAN's own gap, which is about 1.1 eV on its k-mesh, though a mesh can miss the band edges. The cell is clamped, as above its acoustic resonances, so the part that a piezoelectric strain adds is left out.", "The remaining notes are on the crystal's structure and ground state.", "At its size, the gap in r²SCAN is typically 20 to 40% too narrow, by our tests, and can be under half the real one."]}, "run_times": {"this_property": ["r²SCAN DFPT Raman tensors and χ⁽²⁾ with their ground state (6 atoms, 175 k-points, 378-point k-mesh for the density and further k-points of its own for the field's response): 3.4 min on 16 vCPUs (Intel Xeon).", "r²SCAN DFPT Γ-point phonons, permittivity and Born charges with their ground state (6 atoms, 240 k-points, further k-points of its own for the field's response): 73 s on 16 vCPUs (Intel Xeon).", "Together these used 74 vCPU-minutes."]}}